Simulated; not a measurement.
{"subject": "Diffusion of one Mn adatom on Mo(100)", "series": ["Adatoms on Mo(100), in which the adatom changes", "Mn adatoms on metals' bcc (100) faces, in which the substrate's metal changes"], "substrate": "The cell has Mo₉₆ and one adatom, in 12.52 × 12.52 Å at 90°, and is 23.3 Å high. It was cut from the bcc crystal (a = 3.130 Å in PBEsol), and its lowest 32 atoms are held. The clean slab was relaxed in each semilocal method, also from one random shake, which found nothing lower by over 0.02 eV. No other reconstruction was tried, whatever the real face does.", "method": {"PBEsol": "Plane-wave PAW in the DFT code, with a cutoff of 420 eV (the middle of a smooth one), 3 × 3 k-points centred on Γ, Gaussian smearing of 0.15 eV extrapolated to zero, and a dipole correction. Spin is collinear, with a free moment. Each site and saddle is converged to 0.03 eV/Å on DFT's own forces, and each saddle's DFT curvature along its path is negative or nearly zero, unless a doubt says otherwise. Forces had an SCF tolerance of 1e-6 eV an atom, which is looser than the default. Each energy had the default, and the program's search for lower electronic states. In a magnetic slab that search keeps the order of the slab's moments.", "r²SCAN+rVV10": "Converged in the same way at its own lattice constant (+0.4%), with a cutoff of 510 eV. PBEsol's points didn't give its barriers, so it had a search of its own, from those paths.", "RPBE": "Converged in the same way at its own lattice constant (+1.4%), with a cutoff of 420 eV. Its points began at PBEsol's, and it had no search of its own for other sites or paths.", "search": "The learned potential PET-OMat-S v1.0.0, corrected to this case's 176 PBEsol points, proposed the structures. From 9 unlike places it found 1 site and traced 11 paths between sites, and 4 exchanges with one surface atom, of which DFT followed the lowest if it came within about 0.6 eV of the hops. Every energy here is DFT's, but which sites a saddle joins, and the stability of each point in other directions, rest on that corrected potential.", "left_out": "The energies have no zero-point or thermal part, and no spin–orbit coupling. The cell is neutral, and the surface has no defects but those named."}, "known_errors": ["Against 87 measured barriers on flat faces, mostly of metals, r²SCAN+rVV10's median error is 26% (0.08 eV), more often too high than too low, which misses our mark of 20%. Between cases that share an adatom or a substrate and differ by over 0.1 eV, it has the right order in 169 of 186 pairs, with a mean error of 47% of the mean difference. The measurements have errors too, and those of different laboratories sometimes differ severalfold. On the 67 that all three have, the median errors are 25% in r²SCAN+rVV10, 26% in PBEsol and 19% in RPBE.", "Against 26 measured adsorption energies of metal atoms, nearly all on metals, r²SCAN+rVV10's median error is 26% (0.53 eV; always guessing the measured median gives 15%), and it binds too strongly in 21. That misses our mark of 10%.", "A harder search from other starts, begun on another potential, was made for 24 random cases of this sort. It changed none of 31 barriers by over 0.03 eV, and 2 more had a value in only one of the searches. Rearranged structures are only met by chance, and it met one over 0.1 eV below the usual search's lowest in 1 of those cases. In one its lowest site was 1.6 eV (20%) higher.", "In 15 random cases on flat metals, two more layers with a finer k-mesh and more vacuum changed barriers by a mean of 0.01 eV (2% of their mean size) and at most 0.03 eV, and adsorption energies by a mean of 0.04 eV (1% or less of their mean size) and at most 0.14 eV. In 1 case the larger cell gave no barrier. In one more the two cells' lowest sites were unlike structures, 2.8 eV apart.", "In 11 random cases on flat metals, a wider cell changed barriers by a mean of 0.01 eV (3% of their mean size) and at most 0.07 eV, and adsorption energies by a mean of 0.04 eV (1% of their mean size) and at most 0.11 eV. In one more the two cells' lowest sites were unlike structures, 1.1 eV apart."], "meanings": "An adsorption energy is from the clean slab and the free atom, and is negative where the atom binds. A barrier for hopping is the highest saddle on the lowest route that was found from the adatom's lowest site to a copy of it, less that site's energy. A structure counts as rearranged, and not as a site, if an atom of the slab has left its place, or if the adatom lies over 2 Å below where it would touch the slab from above (by covalent radii). In an exchange the adatom takes a surface atom's place, and that atom becomes the adatom. Its barrier also counts from the lowest site.", "doubts": ["Some of these results are doubtful; see the notes after them."], "energies_eV": {"barrier for hopping, in any other direction": {"PBEsol": 0.856, "RPBE": 0.84}, "barrier for exchange with a surface atom": {"PBEsol": 1.187, "RPBE": 1.193}, "adsorption energy": {"PBEsol": -4.298, "r²SCAN+rVV10": -3.634, "RPBE": -3.153}}, "not_found": ["PBEsol has no barrier for hopping in the easiest direction, as it didn't converge on a saddle at the top of the path.", "r²SCAN+rVV10 has no barrier for hopping in the easiest direction, as its search ended with no route whose site and highest saddle it had both matched to converged ones."], "agreement_between_methods": ["The adsorption energy spans 1.145 eV among these 3 methods, or 31% of their mean size.", "They agree on the sign of each energy that more than one of them gives."], "rates_per_second": {"about": "At 25, 100, 250 and 400 °C, for crossing one copy of that saddle from the site that its barrier counts from, by transition-state theory with no tunnelling or recrossing. Every method takes PBEsol's prefactors, which treat the adatom alone, on a held slab, as a quantum harmonic oscillator. The prefactors haven't been checked against measurements, and an error of 0.1 eV in a barrier changes a rate 49-fold at 25 °C and 5.6-fold at 400 °C.", "hopping, in any other direction": {"prefactor": "3.7e12, 3.7e12, 3.7e12, 3.7e12 (from vibrations of 4.4, 4.4 and 4.9 THz at the site, and 4.1 and 6.1 THz across the saddle)", "PBEsol": "1.3e-2, 1.0e1, 2.1e4, 1.4e6", "RPBE": "2.4e-2, 1.7e1, 3.0e4, 1.9e6", "fastest_over_slowest": "1.9, 1.6, 1.4, 1.3"}, "exchange with a surface atom": {"prefactor": "3.7e12, 3.7e12, 3.7e12, 3.7e12 (assumed to be that for hopping in any other direction, so these rates may be tenfold off or more)", "PBEsol": "3.2e-8, 3.5e-4, 1.4e1, 4.8e3", "RPBE": "2.5e-8, 2.9e-4, 1.2e1, 4.3e3", "fastest_over_slowest": "1.3, 1.2, 1.1, 1.1"}}, "routes_in_PBEsol": {"barrier for hopping, in any other direction": "On the corrected potential the route has 2 moves, of 3.1 and 3.2 Å, and advances by (-6.3, 0.0) Å.", "barrier for exchange with a surface atom": "On the corrected potential the Mo atom that is pushed out ends 4.5 Å from where the adatom was."}, "sites_and_saddles_in_PBEsol": {"lowest site": {"place": "0.2 Å from a fourfold hollow", "nearest_neighbours_A": "1 Mo at 2.50, 3 Mo at 2.51, 1 Mo at 2.72", "height_over_the_clean_slab's_outermost_atom_A": 1.25, "most_displaced_atom_of_the_slab": "Mo, by 0.30 Å", "adatom's_Bader_charge_e": -0.2, "adatom's_Hirshfeld_moment_muB": 2.73, "cell's_moment_muB": 2.64, "change_in_the_work_function_eV": -0.02, "atoms_around_the_adatom_A": "Mn 0.00 0.00 0.00; Mo 1.54 -1.54 -1.23; Mo -1.55 1.54 -1.23; Mo 1.55 1.54 -1.23; Mo -1.54 -1.56 -1.22; Mo -0.01 0.01 -2.72; Mo 3.12 0.01 -2.66; Mo -0.01 -3.12 -2.66; Mo -0.01 3.14 -2.65; Mo -3.15 0.01 -2.65"}, "saddle of the hop in another direction": {"energy_over_the_lowest_site_eV": 0.856, "place": "a bridge", "nearest_neighbours_A": "2 Mo at 2.27", "height_over_the_clean_slab's_outermost_atom_A": 0.98, "most_displaced_atom_of_the_slab": "Mo, by 0.43 Å", "adatom's_Bader_charge_e": -0.02, "adatom's_Hirshfeld_moment_muB": 2.82, "cell's_moment_muB": 3.09, "change_in_the_work_function_eV": 0.04, "adatom's_rough_share_of_the_motion_along_the_path": 0.91, "atoms_around_the_adatom_A": "Mn 0.00 0.00 0.00; Mo 2.10 0.00 -0.86; Mo -2.10 0.00 -0.86; Mo 0.00 1.53 -2.35; Mo 0.00 -1.53 -2.35; Mo 1.49 2.96 -0.97; Mo -1.49 -2.96 -0.97; Mo 1.49 -2.98 -0.98; Mo -1.49 2.98 -0.98"}, "saddle of the exchange": {"energy_over_the_lowest_site_eV": 1.187, "nearest_neighbours_A": "1 Mo at 2.28, 1 Mo at 2.33, 2 Mo at 2.61", "height_over_the_clean_slab's_outermost_atom_A": 0.47, "most_displaced_atom_of_the_slab": "Mo, by 1.00 Å, with its neighbours 1 Mn at 2.33, 1 Mo at 2.37, 2 Mo at 2.69 Å", "adatom's_Bader_charge_e": -0.13, "adatom's_Hirshfeld_moment_muB": 2.03, "cell's_moment_muB": 1.56, "change_in_the_work_function_eV": 0.08, "adatom's_rough_share_of_the_motion_along_the_path": 0.53, "atoms_around_the_adatom_A": "Mn 0.00 0.00 0.00; Mo -0.77 -0.77 -2.00; Mo 1.64 1.64 0.02; Mo 1.03 -2.36 -0.42; Mo -2.36 1.04 -0.42; Mo 2.37 -0.61 -1.80; Mo -0.61 2.37 -1.80; Mo -2.19 -2.19 -0.49; Mo 0.89 0.89 -3.46; Mo 2.53 2.53 -1.98"}, "end of the exchange": {"nearest_neighbours_A": "1 Mo at 2.59, 1 Mo at 2.63, 2 Mo at 2.67, 1 Mo at 2.72, 2 Mo at 2.96, 1 Mo at 3.05, 2 Mo at 3.08", "height_over_the_clean_slab's_outermost_atom_A": 0.06, "most_displaced_atom_of_the_slab": "Mo, by 2.53 Å, with its neighbours 1 Mo at 2.45, 2 Mo at 2.47, 1 Mn at 2.59, 1 Mo at 2.89 Å", "place": "in the place of the atom that it pushed out", "adatom's_Bader_charge_e": 0.12, "adatom's_Hirshfeld_moment_muB": 3.09, "cell's_moment_muB": 2.76, "change_in_the_work_function_eV": -0.23, "atoms_around_the_adatom_A": "Mn 0.00 0.00 0.00; Mo 1.57 1.57 1.33; Mo 1.50 1.50 -1.55; Mo 1.50 -1.66 -1.47; Mo -1.66 1.50 -1.47; Mo -1.63 -1.63 -1.45; Mo 2.96 0.04 -0.02; Mo 0.04 2.96 -0.02; Mo -0.07 -0.07 -3.05; Mo -0.07 -3.07 -0.09; Mo -3.07 -0.07 -0.09"}}, "in_the_other_searches": {"r²SCAN+rVV10": {"lowest site": {"place": "a fourfold hollow", "nearest_neighbours_A": "3 Mo at 2.70, 1 Mo at 2.75, 1 Mo at 2.89", "size_of_the_adatom's_moment_muB": 4.23}}}, "clean_surface": {"work_function_eV": {"PBEsol": 4.1, "r²SCAN+rVV10": 4.1, "RPBE": 3.81}, "top_layer's_d_band_centre_from_the_Fermi_level_eV": {"PBEsol": {"Mo": -0.02}}, "largest_Hirshfeld_moment_of_an_atom_muB": {"PBEsol": 0.0, "r²SCAN+rVV10": 0.7, "RPBE": 0.0}}, "free_atom": {"moment_muB": {"PBEsol": 5.0, "r²SCAN+rVV10": 5.0, "RPBE": 5.0}}, "notes_on_the_results": {"doubts": ["The search in PBEsol ended with a site or path that DFT hadn't converged and that might change a barrier.", "The search met a structure in which the atom has gone beneath the surface, or displaced or reacted with its atoms, and which is 0.05 eV lower in r²SCAN+rVV10. So any barriers are those of a metastable adatom, and the barrier to that structure, which wasn't calculated, may be lower.", "At the end of the exchange an atom far from the adatom has moved by 0.4 Å, so its energy probably depends on the cell's size.", "For the lowest site, the program warned in RPBE that it couldn't confirm the electronic state as the lowest.", "The methods give the adatom unlike spins at its lowest site, with 2.7 μB in PBEsol, 4.2 μB in r²SCAN+rVV10 and 3.7 μB in RPBE.", "The clean slab is magnetic in r²SCAN+rVV10 (up to 0.70 μB on an atom), but not in PBEsol and RPBE. That magnetism may be an error of the functional, which its values then carry."]}, "run_times": ["r²SCAN+rVV10 relaxation of a bulk metal in the DFT code (1 atoms): 9 s on 8 vCPUs (AMD EPYC).", "r²SCAN+rVV10 relaxation of a clean slab (96 atoms): 3,451 s on 16 vCPUs (AMD EPYC).", "PBEsol relaxation of a bulk metal in the DFT code (1 atoms): 7 s on 8 vCPUs (AMD EPYC).", "PBEsol relaxation of a clean slab, 2 runs (96 atoms): 278 to 531 s each on 16 vCPUs (AMD EPYC).", "search for sites and paths on the learned potential PET-OMat-S v1.0.0 (97 atoms): 264 s on 8 vCPUs (Intel Xeon).", "PBEsol single points that steer the search in the DFT code, 11 runs (97 atoms): 132 to 574 s each on 16 vCPUs (AMD EPYC, AMD EPYC 9755, Intel Xeon, Intel Xeon 6975P-C).", "search for sites and paths on the learned potential PET-OMat-S v1.0.0, corrected to the DFT points so far, 13 runs (97 atoms): 428 to 1,633 s each on 8 vCPUs (AMD EPYC, Intel Xeon).", "PBEsol points that settle a minimum, and its search for lower states, in the DFT code, 4 runs (97 atoms): 921 to 7,053 s each on 16 vCPUs (AMD EPYC, Intel Xeon).", "PBEsol points that settle a saddle, and its search for lower states, in the DFT code, 19 runs (97 atoms): 514 to 4,531 s each on 16 vCPUs (AMD EPYC, AMD EPYC 9755, Intel Xeon).", "search for sites and paths on the learned potential PET-OMat-S v1.0.0, corrected to the DFT points so far, 2 runs (97 atoms): 440 to 881 s each on 16 vCPUs (AMD EPYC).", "PBEsol single point of a clean slab, with the search for lower states, in the DFT code (96 atoms): 424 s on 16 vCPUs (AMD EPYC).", "PBEsol states of a free atom in the DFT code (1 atoms): 10 s on 8 vCPUs (AMD EPYC).", "PBEsol single points for the adatom's vibrations in the DFT code, 2 runs (97 atoms): 729 to 1,886 s each on 16 vCPUs (AMD EPYC, Intel Xeon).", "r²SCAN+rVV10 single point of a clean slab, with the search for lower states, in the DFT code (96 atoms): 3,550 s on 16 vCPUs (Intel Xeon).", "r²SCAN+rVV10 states of a free atom in the DFT code (1 atoms): 39 s on 8 vCPUs (AMD EPYC).", "r²SCAN+rVV10 points that settle a saddle, and its search for lower states, in the DFT code, 5 runs (97 atoms): 2,635 to 9,559 s each on 32 vCPUs (AMD EPYC, Intel Xeon, Intel Xeon 6975P-C, Intel Xeon Platinum 8259CL, Intel Xeon Platinum 8488C).", "r²SCAN+rVV10 points that settle a minimum, and its search for lower states, in the DFT code, 3 runs (97 atoms): 5,386 to 7,868 s each on 32 vCPUs (AMD EPYC 9755, Intel Xeon).", "r²SCAN+rVV10 single points that steer the search in the DFT code, 12 runs (97 atoms): 2,404 to 4,894 s each on 32 vCPUs (AMD EPYC 9755, Intel Xeon 6975P-C, Intel Xeon Platinum 8259CL).", "r²SCAN+rVV10 single points that steer the search in the DFT code (97 atoms): 2,109 s on 16 vCPUs (Intel Xeon 6975P-C).", "r²SCAN+rVV10 points that settle a saddle, and its search for lower states, in the DFT code (97 atoms): 5,045 s on 16 vCPUs (Intel Xeon 6975P-C).", "r²SCAN+rVV10 points that settle a minimum, and its search for lower states, in the DFT code (97 atoms): 6,038 s on 16 vCPUs (AMD EPYC 9755).", "r²SCAN+rVV10 points that settle a saddle, and its search for lower states, in the DFT code, 2 runs (97 atoms): 448 to 485 s each on one H100.", "RPBE relaxation of a bulk metal in the DFT code (1 atoms): 7 s on 8 vCPUs (AMD EPYC).", "RPBE relaxation of a clean slab, 2 runs (96 atoms): 254 to 824 s each on 16 vCPUs (AMD EPYC).", "RPBE single point of a clean slab, with the search for lower states, in the DFT code (96 atoms): 613 s on 16 vCPUs (AMD EPYC).", "RPBE states of a free atom in the DFT code (1 atoms): 13 s on 8 vCPUs (AMD EPYC).", "RPBE points that settle a saddle, and its search for lower states, in the DFT code, 2 runs (97 atoms): 3,222 to 7,408 s each on 16 vCPUs (AMD EPYC 9755, Intel Xeon).", "RPBE points that settle a minimum, and its search for lower states, in the DFT code (97 atoms): 3,970 s on 16 vCPUs (Intel Xeon)."]}